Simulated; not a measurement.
{"formula": "C8H12O8Si", "space_group": "P-42_1c", "property": "refractive index and optical absorption", "method": {"name": "r²SCAN+rVV10 by independent particles, moved to HSE06's gap, without excitons, local fields, phonons or spin–orbit coupling", "program": "dft", "known_error": "In our tests on three crystals of molecules or rare-gas atoms the refractive index was 6 to 9% too high, partly because their relaxed cells are denser than the measured ones."}, "notes": ["Local fields, which are strong in a molecule or a molecular ion, would lower the index most along its bonds, and can halve the birefringence, though they hardly changed a carbonate's.", "The onsets rest on HSE06's gap, which is too narrow in such crystals, and leave out excitons, which lower a real edge and so take back much of that error, or reverse it. In our two tests, that gap lay 0.3 and 0.4 eV above the measured edge of absorption.", "The remaining notes are on the crystal's structure and ground state.", "In a crystal of molecules, the gap in r²SCAN+rVV10 was typically 35 to 45% narrower than by G₀W₀ in our tests."], "values": {"refractive_index_at_long_wavelengths": 1.54, "electronic_permittivity": 2.37, "refractive_index_at_589_nm": 1.55, "refractive_index_at_589_nm_by_polarisation": {"across c": 1.52, "along c": 1.62}, "birefringence_at_long_wavelengths": 0.097, "birefringence_at_589_nm": 0.102, "abbe_number": 67, "onset_of_direct_absorption_at_1_per_μm_eV": 6.89, "onset_above_band_gap_eV": 0.37, "onset_of_direct_absorption_at_10_per_μm_eV": 7.98, "direct_absorption_at_589_nm_per_μm": 0, "efficiency_of_an_ideal_solar_cell_0.5_μm_thick_by_direct_absorption_percent": 0.0}, "structure": {"cell": {"a": 7.034, "c": 11.098}, "sites": [["H", "8e", 0.0679, 0.2147, 0.3482], ["H", "8e", 0.087, 0.6521, 0.2501], ["H", "8e", 0.1211, 0.1531, 0.7003], ["Si", "2a", 0, 0, 0], ["C", "8e", 0.0782, 0.7492, 0.3264], ["C", "8e", 0.1716, 0.6761, 0.9343], ["O", "8e", 0.0849, 0.8433, 0.9048], ["O", "8e", 0.1224, 0.681, 0.5373]], "relaxed_in": "r²SCAN+rVV10", "starting_structure": "a measured one from the Crystallography Open Database"}, "ground_state": {"method": "r²SCAN+rVV10", "program": "dft", "energy_above_hull_meV_per_atom": 179, "magnetic_order": "none"}, "notes_on_the_results": {"notes": ["Every transition is moved up by 1.38 eV, which makes the least direct gap 6.52 eV, as in HSE06. That is also its band gap.", "The transition across r²SCAN+rVV10's least direct gap, at M, is weak: its Kane energy 2|p|²/m is 0.02 eV, as a mean over polarisations (0.00 across c and 0.06 along c). Several states lie at each end, and the Kane energy is summed over those at one end. The first transition at that point whose mean Kane energy is 1 eV or more lies 1.38 eV higher.", "Direct absorption that is under 1 per μm, but can still matter in a thick piece, begins at the least direct gap of 6.52 eV.", "The polarisations' onsets lie close together: their spread, from where one reaches 1 per μm to where all do, is 0.02 eV.", "Up to 14 eV, the mean ε₂, smoothed by 0.1 eV, has peaks of 3.0 at 9.0 eV, 2.0 at 10.1 eV and 2.6 at 13.4 eV.", "The remaining notes are on the crystal's structure and ground state.", "Its volume ends 8% smaller than in the measured structure from which it began. The calculation leaves out thermal and zero-point expansion."]}, "run_times": {"this_property": ["HSE06 single point with band energies (58 atoms, 18 k-points, bands at 4 k-points): 38 s on 16 vCPUs (AMD EPYC).", "r²SCAN+rVV10 single point with independent-particle optics (58 atoms, 36 k-points, 18-point k-mesh for the optics, 232 bands, k·p interpolation between the k-points): 33 s on 16 vCPUs (AMD EPYC).", "r²SCAN+rVV10 single point with independent-particle optics (58 atoms, 36 k-points, 1 k-point for the optics, 93 empty bands): 23 s on 16 vCPUs (AMD EPYC).", "Together these used 25 vCPU-minutes."]}}